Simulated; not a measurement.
{"series": "decomposition of an adsorbed fragment, as the site changes (reaction: SbH* → Sb* + H*; crystal: Si; face: (001)-2×1; cover of the other sites: none; top layers: with its top layer of Ge)", "what_changes": "the site", "about": "These values are gathered from the members' own records, and the series may have further members that aren't given here. A pair of members is compared in the methods that have both. The methods disagree on it if two put it in opposite orders, each by more than any stated margin, and it's otherwise too close to tell if one is within that margin. Signs are counted likewise. A percentage is null where the mean size is within the margin. Agreement between methods doesn't show that they're right.", "quantities": [{"quantity": "the barrier from the lowest earlier minimum on the surface to the saddle, in eV", "methods_and_checks": ["Plane-wave PAW DFT on slabs in VASP 6.6.1, with no zero-point terms. A learned potential proposed the structures, r²SCAN+rVV10 converged them, and any other method is a single point on those. This sort of step missed our check against measurements. Against a barrier that we estimated from the measured lifetime of SiH₃ on Si(001) and an assumed prefactor, with zero-point terms added and the lowest of our mechanisms, r²SCAN+rVV10 was 0.34 eV too low (36% of its size). On the same structures the error was 0.34 eV (37%) in HSE06-D3(BJ), 0.53 eV (56%) in rev-vdW-DF2, 0.40 eV (43%) in RPBE. These checks, and any counts of repeated searches, are from calculations in our DFT code, another code. On our DFT code's structures for 81 cases, VASP's barriers and energies differed from that code's by a mean 0.016 eV in r²SCAN+rVV10 (1.4% of their mean size), by 0.009 eV or less in HSE06-D3(BJ) and RPBE (under 1%), and by 0.031 eV in rev-vdW-DF2 (3%). In the 38 quickest of 64 cases that were repeated whole, r²SCAN+rVV10's values differed by a median 0.013 eV (1%). But three of those searches ended with another path or site, and had values up to fourfold, or 1.5 eV, apart. RPBE has no dispersion term, so can put a state that dispersion binds, as it does a large adsorbed molecule, far too high. The methods' agreement is therefore also counted without it."], "members": [{"member": "bridging neighbouring atoms of two dimers in one row (Ge and Ge)", "note": "Its own record lists a doubt.", "r²SCAN+rVV10": 0.68, "HSE06-D3(BJ)": 0.78, "rev-vdW-DF2": 0.46, "RPBE": 0.54}, {"member": "bridging the two atoms of one dimer (Ge and Ge)", "note": "Its own record lists a doubt.", "r²SCAN+rVV10": 0.73, "HSE06-D3(BJ)": 0.85, "rev-vdW-DF2": 0.71, "RPBE": 0.75}], "agreement": {"margin": 0.03, "all methods but RPBE": {"on_each_member's_sign": {"agree": 2, "disagree": 0}, "on_each_pair's_order": {"agree": 1, "disagree": 0}}, "all methods": {"on_each_member's_sign": {"agree": 2, "disagree": 0}, "on_each_pair's_order": {"agree": 1, "disagree": 0}}, "HSE06-D3(BJ) against r²SCAN+rVV10": {"on_each_member's_sign": {"agree": 2, "disagree": 0}, "on_each_pair's_order": {"agree": 1, "disagree": 0}, "mean_difference": 0.11, "mean_absolute_difference_as_percent_of_the_mean_size": 15.6, "mean_absolute_difference_in_changes_between_members_as_percent_of_their_mean_size": 40.0}, "rev-vdW-DF2 against r²SCAN+rVV10": {"on_each_member's_sign": {"agree": 2, "disagree": 0}, "on_each_pair's_order": {"agree": 1, "disagree": 0}, "mean_difference": -0.12, "mean_absolute_difference_as_percent_of_the_mean_size": 17.0, "mean_absolute_difference_in_changes_between_members_as_percent_of_their_mean_size": 400.0}, "RPBE against r²SCAN+rVV10": {"on_each_member's_sign": {"agree": 2, "disagree": 0}, "on_each_pair's_order": {"agree": 1, "disagree": 0}, "mean_difference": -0.06, "mean_absolute_difference_as_percent_of_the_mean_size": 11.3, "mean_absolute_difference_in_changes_between_members_as_percent_of_their_mean_size": 320.0}}}, {"quantity": "the largest rise on the whole way from the reactants to the products, any desorption included, in eV", "methods_and_checks": ["Plane-wave PAW DFT on slabs in VASP 6.6.1, with no zero-point terms. A learned potential proposed the structures, r²SCAN+rVV10 converged them, and any other method is a single point on those. This sort of step missed our check against measurements. Against a barrier that we estimated from the measured lifetime of SiH₃ on Si(001) and an assumed prefactor, with zero-point terms added and the lowest of our mechanisms, r²SCAN+rVV10 was 0.34 eV too low (36% of its size). On the same structures the error was 0.34 eV (37%) in HSE06-D3(BJ), 0.53 eV (56%) in rev-vdW-DF2, 0.40 eV (43%) in RPBE. These checks, and any counts of repeated searches, are from calculations in our DFT code, another code. On our DFT code's structures for 81 cases, VASP's barriers and energies differed from that code's by a mean 0.016 eV in r²SCAN+rVV10 (1.4% of their mean size), by 0.009 eV or less in HSE06-D3(BJ) and RPBE (under 1%), and by 0.031 eV in rev-vdW-DF2 (3%). In the 38 quickest of 64 cases that were repeated whole, r²SCAN+rVV10's values differed by a median 0.013 eV (1%). But three of those searches ended with another path or site, and had values up to fourfold, or 1.5 eV, apart. RPBE has no dispersion term, so can put a state that dispersion binds, as it does a large adsorbed molecule, far too high. The methods' agreement is therefore also counted without it."], "members": [{"member": "bridging neighbouring atoms of two dimers in one row (Ge and Ge)", "note": "Its own record lists a doubt.", "r²SCAN+rVV10": 0.68, "HSE06-D3(BJ)": 0.78, "rev-vdW-DF2": 0.46, "RPBE": 0.54}, {"member": "bridging the two atoms of one dimer (Ge and Ge)", "note": "Its own record lists a doubt.", "r²SCAN+rVV10": 0.73, "HSE06-D3(BJ)": 0.85, "rev-vdW-DF2": 0.71, "RPBE": 0.75}], "agreement": {"margin": 0.03, "all methods but RPBE": {"on_each_member's_sign": {"agree": 2, "disagree": 0}, "on_each_pair's_order": {"agree": 1, "disagree": 0}}, "all methods": {"on_each_member's_sign": {"agree": 2, "disagree": 0}, "on_each_pair's_order": {"agree": 1, "disagree": 0}}, "HSE06-D3(BJ) against r²SCAN+rVV10": {"on_each_member's_sign": {"agree": 2, "disagree": 0}, "on_each_pair's_order": {"agree": 1, "disagree": 0}, "mean_difference": 0.11, "mean_absolute_difference_as_percent_of_the_mean_size": 15.6, "mean_absolute_difference_in_changes_between_members_as_percent_of_their_mean_size": 40.0}, "rev-vdW-DF2 against r²SCAN+rVV10": {"on_each_member's_sign": {"agree": 2, "disagree": 0}, "on_each_pair's_order": {"agree": 1, "disagree": 0}, "mean_difference": -0.12, "mean_absolute_difference_as_percent_of_the_mean_size": 17.0, "mean_absolute_difference_in_changes_between_members_as_percent_of_their_mean_size": 400.0}, "RPBE against r²SCAN+rVV10": {"on_each_member's_sign": {"agree": 2, "disagree": 0}, "on_each_pair's_order": {"agree": 1, "disagree": 0}, "mean_difference": -0.06, "mean_absolute_difference_as_percent_of_the_mean_size": 11.3, "mean_absolute_difference_in_changes_between_members_as_percent_of_their_mean_size": 320.0}}}, {"quantity": "the reaction energy, in eV", "methods_and_checks": ["Plane-wave PAW DFT on slabs in VASP 6.6.1, with no zero-point terms. A learned potential proposed the structures, r²SCAN+rVV10 converged them, and any other method is a single point on those. This sort of step missed our check against measurements. Against a barrier that we estimated from the measured lifetime of SiH₃ on Si(001) and an assumed prefactor, with zero-point terms added and the lowest of our mechanisms, r²SCAN+rVV10 was 0.34 eV too low (36% of its size). On the same structures the error was 0.34 eV (37%) in HSE06-D3(BJ), 0.53 eV (56%) in rev-vdW-DF2, 0.40 eV (43%) in RPBE. These checks, and any counts of repeated searches, are from calculations in our DFT code, another code. On our DFT code's structures for 81 cases, VASP's barriers and energies differed from that code's by a mean 0.016 eV in r²SCAN+rVV10 (1.4% of their mean size), by 0.009 eV or less in HSE06-D3(BJ) and RPBE (under 1%), and by 0.031 eV in rev-vdW-DF2 (3%). In the 38 quickest of 64 cases that were repeated whole, r²SCAN+rVV10's values differed by a median 0.013 eV (1%). But three of those searches ended with another path or site, and had values up to fourfold, or 1.5 eV, apart. RPBE has no dispersion term, so can put a state that dispersion binds, as it does a large adsorbed molecule, far too high. The methods' agreement is therefore also counted without it."], "members": [{"member": "bridging neighbouring atoms of two dimers in one row (Ge and Ge)", "note": "Its own record lists a doubt.", "r²SCAN+rVV10": -0.84, "HSE06-D3(BJ)": -0.89, "rev-vdW-DF2": -0.95, "RPBE": -0.87}, {"member": "bridging the two atoms of one dimer (Ge and Ge)", "note": "Its own record lists a doubt.", "r²SCAN+rVV10": -0.05, "HSE06-D3(BJ)": 0.01, "rev-vdW-DF2": 0.22, "RPBE": 0.2}], "agreement": {"margin": 0.03, "all methods but RPBE": {"on_each_member's_sign": {"agree": 1, "disagree": 1}, "on_each_pair's_order": {"agree": 1, "disagree": 0}}, "all methods": {"on_each_member's_sign": {"agree": 1, "disagree": 1}, "on_each_pair's_order": {"agree": 1, "disagree": 0}}, "HSE06-D3(BJ) against r²SCAN+rVV10": {"on_each_member's_sign": {"agree": 1, "disagree": 0, "too_close_to_tell": 1}, "on_each_pair's_order": {"agree": 1, "disagree": 0}, "mean_difference": 0.005, "mean_absolute_difference_as_percent_of_the_mean_size": 12.4, "mean_absolute_difference_in_changes_between_members_as_percent_of_their_mean_size": 13.9}, "rev-vdW-DF2 against r²SCAN+rVV10": {"on_each_member's_sign": {"agree": 1, "disagree": 1}, "on_each_pair's_order": {"agree": 1, "disagree": 0}, "mean_difference": 0.08, "mean_absolute_difference_as_percent_of_the_mean_size": 42.7, "mean_absolute_difference_in_changes_between_members_as_percent_of_their_mean_size": 48.1}, "RPBE against r²SCAN+rVV10": {"on_each_member's_sign": {"agree": 1, "disagree": 1}, "on_each_pair's_order": {"agree": 1, "disagree": 0}, "mean_difference": 0.11, "mean_absolute_difference_as_percent_of_the_mean_size": 31.5, "mean_absolute_difference_in_changes_between_members_as_percent_of_their_mean_size": 35.4}}}]}